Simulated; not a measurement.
{"formula": "CsLa2CuS4", "space_group": "Cmcm", "property": "band gap", "method": {"name": "HSE06, without phonons or spin–orbit coupling, but for the values that name the coupling", "program": "dft", "known_error": "In our tests on 80 compounds of Cu or Ag, HSE06 missed the measured gap by 0.35 eV on average, and was usually too narrow."}, "notes": ["Coordinates of k are in the reciprocal axes of the conventional cell."], "structure": {"cell": {"a": 4.165, "b": 14.574, "c": 14.174}, "sites": [["Cs", "4c", 0, 0.1023, 0.25], ["La", "8f", 0, 0.3655, 0.0592], ["Cu", "4c", 0, 0.8306, 0.25], ["S", "4a", 0, 0, 0], ["S", "4c", 0, 0.415, 0.25], ["S", "8f", 0, 0.2575, 0.6124]], "relaxed_in": "r²SCAN+rVV10", "starting_structure": "a calculated one, made by putting other elements into a structure from the Materials Project or the Crystallography Open Database and relaxing it with the learned potential PET-OMat"}, "values": {"band_gap_eV": 1.96, "gap_type": "indirect", "valence_top_at": "zone-boundary point k = (0, 1, 0.5)", "conduction_bottom_at": "zone-boundary point k = (0, 1, 0)", "least_direct_gap_eV": 2.0, "least_direct_gap_at": "zone-boundary point k = (0, 1, 0)", "band_gap_with_spin_orbit_eV": 1.95}, "ground_state": {"method": "r²SCAN+rVV10", "program": "dft", "energy_above_hull_meV_per_atom": 0, "band_gap_eV": 1.22, "magnetic_order": "none"}, "notes_on_the_results": {"notes": ["At their nearest, the two edges' k-points lie 0.22 Å⁻¹ apart.", "The gap with spin–orbit coupling is HSE06's, less the 0.01 eV that the coupling takes from the gap in r²SCAN on this structure."]}, "run_times": {"this_property": ["HSE06 single point with band energies (16 atoms, 40 k-points, bands at 3 k-points): 23 s on 32 vCPUs (AMD EPYC).", "r²SCAN single point, 2 runs (16 atoms): 11 s (24 k-points) and 26 s (96 k-points) on 4 vCPUs (AMD EPYC).", "r²SCAN single point with band energies (16 atoms, 24 k-points, bands at 60 k-points): 14 s on 16 vCPUs (AMD EPYC).", "r²SCAN single point with band energies, 2 runs (16 atoms, 24 k-points): 24 s (bands at 9 k-points) and 33 s (bands at 20 k-points) on 4 vCPUs (AMD EPYC).", "r²SCAN+SOC single point with band energies (16 atoms, 24 k-points, with a search for the band edges over many further k-points): 16 s on 16 vCPUs (AMD EPYC).", "Together these used 27 vCPU-minutes.", "Of these, the runs added for a study of the band edges with spin–orbit coupling (methods run: r²SCAN, r²SCAN+SOC) used 14 vCPU-minutes.", "A calculation may also rest on runs that weren't added for it."]}}